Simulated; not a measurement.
{"series": "A free film of a compound in the phase wurtzite (P6₃mc) with (11-20) faces, 10 layers of cations thick, at its crystal's own lattice, with 1 × (H2O taken up) on each face of the cell", "what_changes": "the compound", "about": "These values are gathered from the members' own records, and the series may have further members that aren't given here. A pair of members is compared in the methods that have both. The methods disagree on it if two put it in opposite orders, each by more than any stated margin, and it's otherwise too close to tell if one is within that margin. Signs are counted likewise. A percentage is null where the mean size is within the margin. Agreement between methods doesn't show that they're right.", "quantities": [{"quantity": "the mean surface energy of its two faces, against free H2O at 0 K, in J/m²", "methods_and_checks": ["Single points, in VASP unless another code is named, on r²SCAN+rVV10 structures that the learned potential PET-MAD searched, at 0 K with static nuclei. One-shot HSE06 is HSE06's energy and levels on r²SCAN+rVV10's orbitals, without self-consistency. r²SCAN+rVV10's adsorption energies of water, with no vibrations, against 10 heats measured on oxides' powders: 39% off on average (our mark is 25%), and 10 are too large in size; the changes between them are 59% off (mark 50%), and 26 of 33 go the right way. This missed our marks. r²SCAN+rVV10's adsorption energies of water and ammonia, with no vibrations, against 6 from thermal desorption off single faces of TiO2 and MgO: 24% off on average (our mark is 25%), and 5 are too large in size; the changes between them are 40% off (mark 50%), and 6 of 6 go the right way. This met our marks. r²SCAN+rVV10's surface energies with water, against 7 measured on powders: 62% off on average (our mark is 25%), and 0 are too large in size; the changes between them are 92% off (mark 50%), and 13 of 17 go the right way. This missed our marks. A search with twice the effort, from another seed, found a lower form, by over 0.02 J/m², in 3 of 34 films with an ending or moved ions that keep their phase. The largest gain was 0.09 J/m², or 8% of their mean surface energy. The records give the forms so found, but a film with no such start may have missed as much."], "members": [{"member": "AlN", "r²SCAN+rVV10": 0.909, "r²SCAN": 0.77, "PBEsol": 0.821, "LDA": 0.761, "one-shot HSE06": 0.826}, {"member": "GaN", "r²SCAN+rVV10": 0.95, "r²SCAN": 0.793, "PBEsol": 0.741, "LDA": 0.723, "one-shot HSE06": 0.79}, {"member": "ZnO", "r²SCAN+rVV10": 0.565, "r²SCAN": 0.454, "PBEsol": 0.328, "LDA": 0.305, "one-shot HSE06": 0.425}], "agreement": {"margin": 0.02, "all methods": {"on_each_member's_sign": {"agree": 3, "disagree": 0}, "on_each_pair's_order": {"agree": 2, "disagree": 1}}, "r²SCAN against r²SCAN+rVV10": {"on_each_member's_sign": {"agree": 3, "disagree": 0}, "on_each_pair's_order": {"agree": 3, "disagree": 0}, "mean_difference": -0.136, "mean_absolute_difference_as_percent_of_the_mean_size": 16.8, "mean_absolute_difference_in_changes_between_members_as_percent_of_their_mean_size": 11.9}, "PBEsol against r²SCAN+rVV10": {"on_each_member's_sign": {"agree": 3, "disagree": 0}, "on_each_pair's_order": {"agree": 2, "disagree": 1}, "mean_difference": -0.178, "mean_absolute_difference_as_percent_of_the_mean_size": 22.0, "mean_absolute_difference_in_changes_between_members_as_percent_of_their_mean_size": 38.7}, "LDA against r²SCAN+rVV10": {"on_each_member's_sign": {"agree": 3, "disagree": 0}, "on_each_pair's_order": {"agree": 2, "disagree": 1}, "mean_difference": -0.212, "mean_absolute_difference_as_percent_of_the_mean_size": 26.2, "mean_absolute_difference_in_changes_between_members_as_percent_of_their_mean_size": 29.1}, "one-shot HSE06 against r²SCAN+rVV10": {"on_each_member's_sign": {"agree": 3, "disagree": 0}, "on_each_pair's_order": {"agree": 2, "disagree": 1}, "mean_difference": -0.128, "mean_absolute_difference_as_percent_of_the_mean_size": 15.8, "mean_absolute_difference_in_changes_between_members_as_percent_of_their_mean_size": 20.0}}}, {"quantity": "the film's energy over the compound's usual crystal, against free H2O at 0 K, in meV per cation", "methods_and_checks": ["Single points, in VASP unless another code is named, on r²SCAN+rVV10 structures that the learned potential PET-MAD searched, at 0 K with static nuclei. One-shot HSE06 is HSE06's energy and levels on r²SCAN+rVV10's orbitals, without self-consistency. r²SCAN+rVV10's adsorption energies of water, with no vibrations, against 10 heats measured on oxides' powders: 39% off on average (our mark is 25%), and 10 are too large in size; the changes between them are 59% off (mark 50%), and 26 of 33 go the right way. This missed our marks. r²SCAN+rVV10's adsorption energies of water and ammonia, with no vibrations, against 6 from thermal desorption off single faces of TiO2 and MgO: 24% off on average (our mark is 25%), and 5 are too large in size; the changes between them are 40% off (mark 50%), and 6 of 6 go the right way. This met our marks. r²SCAN+rVV10's surface energies with water, against 7 measured on powders: 62% off on average (our mark is 25%), and 0 are too large in size; the changes between them are 92% off (mark 50%), and 13 of 17 go the right way. This missed our marks. A search with twice the effort, from another seed, found a lower form, by over 0.02 J/m², in 3 of 34 films with an ending or moved ions that keep their phase. The largest gain was 0.09 J/m², or 8% of their mean surface energy. The records give the forms so found, but a film with no such start may have missed as much."], "members": [{"member": "AlN", "r²SCAN+rVV10": 151.4, "r²SCAN": 128.2, "PBEsol": 136.7, "LDA": 126.7, "one-shot HSE06": 137.6}, {"member": "GaN", "r²SCAN+rVV10": 169.8, "r²SCAN": 141.7, "PBEsol": 132.4, "LDA": 129.1, "one-shot HSE06": 141.1}, {"member": "ZnO", "r²SCAN+rVV10": 102.7, "r²SCAN": 82.4, "PBEsol": 59.5, "LDA": 55.4, "one-shot HSE06": 77.3}], "agreement": {"margin": 3.0, "all methods": {"on_each_member's_sign": {"agree": 3, "disagree": 0}, "on_each_pair's_order": {"agree": 2, "disagree": 1}}, "r²SCAN against r²SCAN+rVV10": {"on_each_member's_sign": {"agree": 3, "disagree": 0}, "on_each_pair's_order": {"agree": 3, "disagree": 0}, "mean_difference": -23.9, "mean_absolute_difference_as_percent_of_the_mean_size": 16.9, "mean_absolute_difference_in_changes_between_members_as_percent_of_their_mean_size": 11.6}, "PBEsol against r²SCAN+rVV10": {"on_each_member's_sign": {"agree": 3, "disagree": 0}, "on_each_pair's_order": {"agree": 2, "disagree": 1}, "mean_difference": -31.8, "mean_absolute_difference_as_percent_of_the_mean_size": 22.5, "mean_absolute_difference_in_changes_between_members_as_percent_of_their_mean_size": 42.5}, "LDA against r²SCAN+rVV10": {"on_each_member's_sign": {"agree": 3, "disagree": 0}, "on_each_pair's_order": {"agree": 2, "disagree": 0, "too_close_to_tell": 1}, "mean_difference": -37.6, "mean_absolute_difference_as_percent_of_the_mean_size": 26.6, "mean_absolute_difference_in_changes_between_members_as_percent_of_their_mean_size": 33.7}, "one-shot HSE06 against r²SCAN+rVV10": {"on_each_member's_sign": {"agree": 3, "disagree": 0}, "on_each_pair's_order": {"agree": 3, "disagree": 0}, "mean_difference": -22.6, "mean_absolute_difference_as_percent_of_the_mean_size": 16.0, "mean_absolute_difference_in_changes_between_members_as_percent_of_their_mean_size": 22.2}}}, {"quantity": "the film's gap, in eV", "methods_and_checks": ["Single points, in VASP unless another code is named, on r²SCAN+rVV10 structures that the learned potential PET-MAD searched, at 0 K with static nuclei. One-shot HSE06 is HSE06's energy and levels on r²SCAN+rVV10's orbitals, without self-consistency. The crystals' ionisation energies in HSE06, one-shot or self-consistent, against 9 from photoemission on oxides and GaN: 7% off on average (our mark is 10%), and 3 are too large in size; the changes between them are 71% off (mark 50%), and 24 of 27 go the right way. This missed our marks. A search with twice the effort, from another seed, found a lower form, by over 0.02 J/m², in 3 of 34 films with an ending or moved ions that keep their phase. The largest gain was 0.09 J/m², or 8% of their mean surface energy. The records give the forms so found, but a film with no such start may have missed as much. With hydrogen on the faces, the levels depend on which of several nearly tied arrangements is lowest. In 33 of our first 94 watered films with several forms, those within 0.1 eV of each other differed by over 0.5 eV in the vacuum's step, and by up to 1.9 eV, or 30% of an ionisation energy. One-shot gaps are wider than self-consistent ones by 10% in TiO2, 32% in CeO2, and within 5% of them in our other compounds that had both."], "members": [{"member": "AlN", "r²SCAN+rVV10": 2.8, "one-shot HSE06": 3.72}, {"member": "GaN", "r²SCAN+rVV10": 2.3, "one-shot HSE06": 3.21}, {"member": "ZnO", "r²SCAN+rVV10": 1.49, "one-shot HSE06": 2.84}], "agreement": {"margin": 0.05, "one-shot HSE06 against r²SCAN+rVV10": {"on_each_member's_sign": {"agree": 3, "disagree": 0}, "on_each_pair's_order": {"agree": 3, "disagree": 0}, "mean_difference": 1.06, "mean_absolute_difference_as_percent_of_the_mean_size": 48.3, "mean_absolute_difference_in_changes_between_members_as_percent_of_their_mean_size": 33.6}}}, {"quantity": "the crystal's ionisation energy through the film's faces, as their mean, in eV", "methods_and_checks": ["Single points, in VASP unless another code is named, on r²SCAN+rVV10 structures that the learned potential PET-MAD searched, at 0 K with static nuclei. One-shot HSE06 is HSE06's energy and levels on r²SCAN+rVV10's orbitals, without self-consistency. The crystals' ionisation energies in HSE06, one-shot or self-consistent, against 9 from photoemission on oxides and GaN: 7% off on average (our mark is 10%), and 3 are too large in size; the changes between them are 71% off (mark 50%), and 24 of 27 go the right way. This missed our marks. A search with twice the effort, from another seed, found a lower form, by over 0.02 J/m², in 3 of 34 films with an ending or moved ions that keep their phase. The largest gain was 0.09 J/m², or 8% of their mean surface energy. The records give the forms so found, but a film with no such start may have missed as much. With hydrogen on the faces, the levels depend on which of several nearly tied arrangements is lowest. In 33 of our first 94 watered films with several forms, those within 0.1 eV of each other differed by over 0.5 eV in the vacuum's step, and by up to 1.9 eV, or 30% of an ionisation energy. One-shot gaps are wider than self-consistent ones by 10% in TiO2, 32% in CeO2, and within 5% of them in our other compounds that had both."], "members": [{"member": "AlN", "r²SCAN+rVV10": 6.37, "one-shot HSE06": 6.93}, {"member": "GaN", "r²SCAN+rVV10": 6.93, "one-shot HSE06": 7.48}, {"member": "ZnO", "r²SCAN+rVV10": 6.34, "one-shot HSE06": 7.4}], "agreement": {"margin": 0.05, "one-shot HSE06 against r²SCAN+rVV10": {"on_each_member's_sign": {"agree": 3, "disagree": 0}, "on_each_pair's_order": {"agree": 2, "disagree": 0, "too_close_to_tell": 1}, "mean_difference": 0.723, "mean_absolute_difference_as_percent_of_the_mean_size": 11.0, "mean_absolute_difference_in_changes_between_members_as_percent_of_their_mean_size": 86.4}}}, {"quantity": "the energy of the change from the bare film, against free H2O at 0 K, in eV for each (H2O taken up)", "methods_and_checks": ["Single points, in VASP unless another code is named, on r²SCAN+rVV10 structures that the learned potential PET-MAD searched, at 0 K with static nuclei. One-shot HSE06 is HSE06's energy and levels on r²SCAN+rVV10's orbitals, without self-consistency. r²SCAN+rVV10's adsorption energies of water, with no vibrations, against 10 heats measured on oxides' powders: 39% off on average (our mark is 25%), and 10 are too large in size; the changes between them are 59% off (mark 50%), and 26 of 33 go the right way. This missed our marks. r²SCAN+rVV10's adsorption energies of water and ammonia, with no vibrations, against 6 from thermal desorption off single faces of TiO2 and MgO: 24% off on average (our mark is 25%), and 5 are too large in size; the changes between them are 40% off (mark 50%), and 6 of 6 go the right way. This met our marks. r²SCAN+rVV10's surface energies with water, against 7 measured on powders: 62% off on average (our mark is 25%), and 0 are too large in size; the changes between them are 92% off (mark 50%), and 13 of 17 go the right way. This missed our marks. A search with twice the effort, from another seed, found a lower form, by over 0.02 J/m², in 3 of 34 films with an ending or moved ions that keep their phase. The largest gain was 0.09 J/m², or 8% of their mean surface energy. The records give the forms so found, but a film with no such start may have missed as much."], "members": [{"member": "AlN", "r²SCAN+rVV10": -3.057, "r²SCAN": -2.954, "PBEsol": -2.706, "LDA": -3.033, "one-shot HSE06": -2.711}, {"member": "GaN", "r²SCAN+rVV10": -2.217, "r²SCAN": -2.09, "PBEsol": -2.006, "LDA": -2.354, "one-shot HSE06": -1.937}, {"member": "ZnO", "r²SCAN+rVV10": -1.424, "r²SCAN": -1.292, "PBEsol": -1.306, "LDA": -1.66, "one-shot HSE06": -1.115}], "agreement": {"margin": 0.03, "all methods": {"on_each_member's_sign": {"agree": 3, "disagree": 0}, "on_each_pair's_order": {"agree": 3, "disagree": 0}}, "r²SCAN against r²SCAN+rVV10": {"on_each_member's_sign": {"agree": 3, "disagree": 0}, "on_each_pair's_order": {"agree": 3, "disagree": 0}, "mean_difference": 0.121, "mean_absolute_difference_as_percent_of_the_mean_size": 5.4, "mean_absolute_difference_in_changes_between_members_as_percent_of_their_mean_size": 1.8}, "PBEsol against r²SCAN+rVV10": {"on_each_member's_sign": {"agree": 3, "disagree": 0}, "on_each_pair's_order": {"agree": 3, "disagree": 0}, "mean_difference": 0.227, "mean_absolute_difference_as_percent_of_the_mean_size": 10.2, "mean_absolute_difference_in_changes_between_members_as_percent_of_their_mean_size": 14.3}, "LDA against r²SCAN+rVV10": {"on_each_member's_sign": {"agree": 3, "disagree": 0}, "on_each_pair's_order": {"agree": 3, "disagree": 0}, "mean_difference": -0.116, "mean_absolute_difference_as_percent_of_the_mean_size": 5.9, "mean_absolute_difference_in_changes_between_members_as_percent_of_their_mean_size": 15.9}, "one-shot HSE06 against r²SCAN+rVV10": {"on_each_member's_sign": {"agree": 3, "disagree": 0}, "on_each_pair's_order": {"agree": 3, "disagree": 0}, "mean_difference": 0.312, "mean_absolute_difference_as_percent_of_the_mean_size": 14.0, "mean_absolute_difference_in_changes_between_members_as_percent_of_their_mean_size": 4.0}}}, {"quantity": "the mean surface stress, in N/m", "methods_and_checks": ["Single points, in VASP unless another code is named, on r²SCAN+rVV10 structures that the learned potential PET-MAD searched, at 0 K with static nuclei. One-shot HSE06 is HSE06's energy and levels on r²SCAN+rVV10's orbitals, without self-consistency. It hasn't been checked against measurements. A search with twice the effort, from another seed, found a lower form, by over 0.02 J/m², in 3 of 34 films with an ending or moved ions that keep their phase. The largest gain was 0.09 J/m², or 8% of their mean surface energy. The records give the forms so found, but a film with no such start may have missed as much."], "members": [{"member": "AlN", "r²SCAN+rVV10": -0.25}, {"member": "GaN", "r²SCAN+rVV10": -0.29}, {"member": "ZnO", "r²SCAN+rVV10": 0.68}]}, {"quantity": "the polar shift in the film's middle, as a percentage of the crystal's", "methods_and_checks": ["Single points, in VASP unless another code is named, on r²SCAN+rVV10 structures that the learned potential PET-MAD searched, at 0 K with static nuclei. One-shot HSE06 is HSE06's energy and levels on r²SCAN+rVV10's orbitals, without self-consistency. It hasn't been checked against measurements. A search with twice the effort, from another seed, found a lower form, by over 0.02 J/m², in 3 of 34 films with an ending or moved ions that keep their phase. The largest gain was 0.09 J/m², or 8% of their mean surface energy. The records give the forms so found, but a film with no such start may have missed as much. With hydrogen on the faces, the levels depend on which of several nearly tied arrangements is lowest. In 33 of our first 94 watered films with several forms, those within 0.1 eV of each other differed by over 0.5 eV in the vacuum's step, and by up to 1.9 eV, or 30% of an ionisation energy."], "members": [{"member": "AlN", "r²SCAN+rVV10": 100.0}, {"member": "GaN", "r²SCAN+rVV10": 100.0}, {"member": "ZnO", "r²SCAN+rVV10": 100.0}]}]}